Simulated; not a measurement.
{"formula": "SrLaPt2Ga2", "space_group": "P-3m1", "property": "relaxed structure and formation energy", "method": {"name": "r²SCAN", "program": "our DFT code", "known_error": "On alloys and other crystals with few anions or none in our tests, it missed measured formation enthalpies by 0.05 eV per atom and volumes by 1.5% on average. Its competing phases and elements may have used any of our builds. Put on one zero, their energies agreed within 0.13 meV per atom in nine of ten, but about one magnetic run in fifty ended in another state."}, "notes": ["A learned potential took the relaxation's first steps, and DFT finished it. No distortion of lower symmetry was looked for, except any that an order of spins or orbitals brings, so the crystal may be unstable against one.", "The values with spin–orbit coupling rest on a further run, with no atom moved. All the others leave it out. In our tests on six compounds, our DFT code and VASP differed by 0.01 eV per atom on average in the coupling's effect on the formation energy.", "The hull is built from a list of measured and predicted phases of these elements, in the same method. Most of those were relaxed by a learned potential and then loosely by DFT, which in a few left the potential's cell as it was.", "In our tests the cohesive energies of 22 transition metals missed by 0.4 eV per atom on average, and a compound carries its elements' errors in proportion.", "The states at the Fermi level are averaged over about 0.1 eV.", "Our list of phases has no other structure of this formula, so none was compared."], "structure": {"cell": {"a": 4.394, "c": 8.439}, "sites": [["Sr", "1a", 0, 0, 0], ["La", "1b", 0, 0, 0.5], ["Pt", "2d", "1/3", "2/3", 0.2697], ["Ga", "2d", "1/3", "2/3", 0.7438]], "relaxed_in": "r²SCAN", "before_relaxation": {"source": "a calculated one from the Alexandria database", "space_group": "P-3m1", "cell": {"a": 4.47, "c": 8.204}, "sites": [["Sr", "1a", 0, 0, 0], ["La", "1b", 0, 0, 0.5], ["Pt", "2d", "1/3", "2/3", 0.2738], ["Ga", "2d", "1/3", "2/3", 0.7414]]}}, "values": {"formation_energy_eV_per_atom": -1.003, "energy_above_hull_meV_per_atom": 19, "cohesive_energy_eV_per_atom": 4.8, "band_gap_eV": 0.0, "states_at_fermi_level_per_eV_per_atom": 0.58, "unenhanced_sommerfeld_coefficient_mJ_per_K2_per_mol_of_atoms": 1.38, "density_g_per_cm3": 8.9, "volume_Å3_per_atom": 23.52, "magnetic_order": "none", "formation_energy_with_spin_orbit_eV_per_atom": -0.989, "band_gap_with_spin_orbit_eV": 0.0, "states_at_fermi_level_with_spin_orbit_per_eV_per_atom": 0.57, "dimensions_of_bonding": 3, "is_polar": false, "nearest_neighbours_Å": {"Pt–Ga": 2.54, "La–Pt": 3.2, "Sr–Ga": 3.33}, "neighbours": {"Sr": "6 Ga at 3.33 Å and 6 Pt at 3.41 Å", "La": "6 Pt at 3.20 Å and 6 Ga at 3.27 Å", "Pt": "3 Ga at 2.54 Å, 3 La at 3.20 Å and 3 Sr at 3.41 Å", "Ga": "3 Pt at 2.54 Å, 3 La at 3.27 Å and 3 Sr at 3.33 Å"}, "lowest_mixture_of_other_formulas": [{"formula": "LaPtGa", "space_group": "Pnma", "share_of_atoms": 0.5, "formation_energy_eV_per_atom": -1.123, "structure_is_from": "the Materials Project"}, {"formula": "SrPtGa", "space_group": "P2_13", "share_of_atoms": 0.5, "formation_energy_eV_per_atom": -0.92, "structure_is_from": "Alexandria"}], "energy_above_that_mixture_meV_per_atom": 19}, "notes_on_the_results": {"notes": ["The formation energy is relative to fcc Sr (ferromagnetic in r²SCAN, unlike the real metal; the moments lower that metal by about 8 meV per Sr atom), double hcp La, fcc Pt and α-Ga.", "No lower state came from starting with parallel spins."]}, "run_times": {"relaxation_and_ground_state": ["The learned potential PET-MAD, first guess at the structure, which DFT may not use (6 atoms): 13 s on 4 vCPUs (AMD EPYC).", "Our DFT code, r²SCAN single point, 5 runs (6 atoms): from 7 s (243 k-points, light settings) to 14 s (726 k-points) on 4 vCPUs (AMD EPYC), summing to 51 s.", "Our DFT code, r²SCAN relaxation (6 atoms, 375 k-points, 5 steps): 17 s on 4 vCPUs (AMD EPYC).", "Our DFT code, r²SCAN single point with band energies (6 atoms, 375 k-points, bands at 208 k-points): 16 s on 4 vCPUs (AMD EPYC).", "Our DFT code, r²SCAN single point with density of states (6 atoms, 196 k-points, 1,568-point k-mesh for the density of states): 13 s on 4 vCPUs (AMD EPYC).", "Our DFT code, r²SCAN+SOC single point with density of states (6 atoms, 196 k-points, 1,568-point k-mesh for the density of states): 18 s on 16 vCPUs (AMD EPYC).", "Together these used 12 vCPU-minutes."]}}